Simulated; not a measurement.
{"formula": "Bi2SeS2", "space_group": "Immm", "property": "relaxed structure and formation energy", "method": {"name": "r²SCAN+rVV10", "program": "dft", "known_error": "On compounds with a large volume per atom in our tests, it missed measured formation enthalpies by 0.06 eV per atom and volumes by 1.7% on average. Its competing phases and elements may have used one too. Put on one zero, their energies agreed within 0.13 meV per atom in nine of ten, but about one magnetic run in fifty ended in another state."}, "notes": ["A learned potential took the relaxation's first steps, and DFT finished it. No distortion of lower symmetry was looked for, except any that an order of spins or orbitals brings, so the crystal may be unstable against one.", "The values with spin–orbit coupling rest on a further run, with no atom moved. All the others leave it out. In our tests on four compounds of Pb, formation energies lay 0.12 eV per atom below measured enthalpies on average without the coupling, and 0.03 below with it.", "The hull is built from a list of measured and predicted phases of these elements, in the same method. Most of those were relaxed by a learned potential and then loosely by DFT, which in a few left the potential's cell as it was.", "Without spin–orbit coupling, which lowers free atoms of Tl, Pb, Bi and Po, the cohesive energy is too high.", "The formation energy is relative to rhombohedral Bi, trigonal Se and orthorhombic S₈.", "Its two gaps alone don't show whether spin–orbit coupling has inverted the bands.", "Without spin–orbit coupling, the gap in r²SCAN+rVV10 of a compound of Pb, Bi or Po can be far wider than the real one, as it is in PbTe and Bi₂Te₃.", "With spin–orbit coupling a gap in r²SCAN+rVV10 is usually too narrow, unless the bands are inverted, so it needn't be nearer the real one than the gap without."], "values": {"formation_energy_eV_per_atom": -0.369, "energy_above_hull_meV_per_atom": 81, "cohesive_energy_eV_per_atom": 3.16, "band_gap_eV": 1.05, "gap_is_direct": false, "least_direct_gap_eV": 1.06, "density_g_per_cm3": 6.33, "volume_Å3_per_atom": 29.46, "magnetic_order": "none", "formation_energy_with_spin_orbit_eV_per_atom": -0.243, "band_gap_with_spin_orbit_eV": 0.32, "least_direct_gap_with_spin_orbit_eV": 0.34, "dimensions_of_bonding": 3, "is_polar": false, "nearest_neighbours_Å": {"Bi–S": 2.8, "Bi–Se": 2.92}, "neighbours": {"Bi": "4 S (2 at 2.80 and 2 at 2.81 Å) and 2 Se at 2.92 Å [BiS₄Se₂ octahedron, angles 84 to 96°]", "Se": "4 Bi at 2.92 Å", "S": "4 Bi (2 at 2.80 and 2 at 2.81 Å)"}, "lowest_mixture_of_other_formulas": [{"formula": "Bi2S3", "space_group": "Pnma", "share_of_atoms": 0.5, "formation_energy_eV_per_atom": -0.454, "structure_is_from": "the Materials Project"}, {"formula": "Bi2Se2S", "space_group": "R-3m", "share_of_atoms": 0.5, "formation_energy_eV_per_atom": -0.445, "structure_is_by_analogy": true}], "energy_above_that_mixture_meV_per_atom": 81}, "structure": {"cell": {"a": 4.083, "b": 5.559, "c": 12.976}, "sites": [["Bi", "4i", 0, 0, 0.1607], ["Se", "2b", 0, 0.5, 0.5], ["S", "4j", 0.5, 0, 0.3082]], "relaxed_in": "r²SCAN+rVV10", "before_relaxation": {"source": "a calculated one from the Alexandria database", "space_group": "Immm", "cell": {"a": 4.133, "b": 5.585, "c": 13.348}, "sites": [["Bi", "4i", 0, 0, 0.1585], ["Se", "2b", 0, 0.5, 0.5], ["S", "4j", 0.5, 0, 0.3015]]}}, "notes_on_the_results": {"notes": ["Through its 2 Se and 4 S, Bi shares edges with 7 Bi, and corners with 4 Bi (Bi–S/Se–Bi 163 to 180°).", "Another structure of this formula, one built by analogy with a form of Bi₂Te₂Se, in space group R-3m, lies 39 meV per atom below the crystal. That structure has a formation energy of −0.408 eV per atom and 27.3 Å³ per atom, and is listed with 5 atoms in its primitive cell. On its own mesh of k-points, that structure's gap is 1.1 eV in r²SCAN+rVV10.", "No moments survive from a start with parallel spins.", "The band gap is indirect, from a point near k = (0.01, 0.58, 0.01) to the zone-boundary point k = (0.5, 0.5, 0). The least direct gap lies at the zone-boundary point k = (0.5, 0.5, 0). Here k is in the reciprocal axes of the conventional cell."]}, "run_times": {"relaxation_and_ground_state": ["The learned potential PET-MAD, first guess at the structure, which DFT may not use (5 atoms): 14 s on 4 vCPUs (AMD EPYC).", "r²SCAN+rVV10 single point, 3 runs (5 atoms): from 5 s (48 k-points) to 10 s (243 k-points) on 4 vCPUs (AMD EPYC), summing to 23 s.", "r²SCAN+rVV10 relaxation (5 atoms, 64 k-points, 6 steps): 10 s on 4 vCPUs (AMD EPYC).", "r²SCAN+rVV10 relaxation (5 atoms, 243 k-points, 5 steps): 8 s on 16 vCPUs (AMD EPYC).", "r²SCAN+rVV10 single point with band energies, 5 runs (5 atoms, 64 k-points): from 5 s (bands at 17 k-points) to 11 s (bands at 98 k-points) on 4 vCPUs (AMD EPYC), summing to 42 s.", "r²SCAN+rVV10+SOC single point with band energies (5 atoms, 48 k-points, bands at 11 k-points): 8 s on 4 vCPUs (AMD EPYC).", "r²SCAN+rVV10+SOC single point with band energies (5 atoms, 48 k-points, with a search for the band edges over many further k-points): 11 s on 16 vCPUs (AMD EPYC).", "Together these used 12 vCPU-minutes."]}}